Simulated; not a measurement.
{"material": "amorphous Ta₆₂Si₃₈", "nominal_atomic_percent": {"Si": 38.0, "Ta": 62.0}, "how_its_cells_were_made": "The learned potential PET-MAD-S 1.6 cooled 6 melts of about 100 atoms (starting temperature 2800 to 3100 K) at 31 to 34 K/ps, with its pressure corrected to DFT's, to 45% of their starting temperature, and then to 300 K in a few ps. VASP, in r²SCAN at one k-point, without spin, then relaxed each glass's atoms and volume at 0 K. So fast a quench leaves more disorder than a real glass has, and the composition may really crystallise or unmix.", "cell": "Number 6 of 6. One cell's values scatter about the glass's.", "atoms_in_the_cell": {"Si": 38, "Ta": 62}, "structure": {"method": "A learned potential's quench, relaxed in r²SCAN by VASP.", "cubic_cell_side_angstrom": 11.803, "positions_angstrom": {"Si": [[7.57, 2.21, 4.49], [1.08, 1.73, 4.57], [2.16, 4.59, 7.05], [10.33, 4.09, 6.8], [1.73, 10.31, 4.59], [4.79, 4.41, 6.87], [8.73, 8.45, 8.52], [4.34, 3.36, 0.81], [1.95, 4.45, 3.22], [10.14, 9.27, 6.21], [7.93, 6.44, 5.16], [0.63, 6.82, 8.49], [10.36, 4.19, 9.8], [5.15, 7.55, 9.68], [2.22, 8.58, 9.39], [7.67, 0.95, 0.69], [4.9, 2.5, 3.26], [5.56, 7.08, 4.18], [3.44, 11.65, 9.07], [7.95, 1.25, 6.81], [11.54, 9.58, 1.14], [3.7, 4.09, 10.26], [6.19, 2.41, 8.29], [3.05, 7.18, 0.6], [4.65, 10.37, 2.17], [9.31, 4.41, 1.8], [7.8, 8.56, 1.33], [1.54, 10.57, 8.12], [8.26, 5.94, 8.59], [2.22, 11.69, 1.14], [8.15, 3.28, 9.39], [3.21, 7.4, 3.2], [8.95, 8.43, 3.56], [5.38, 0.14, 10.4], [0.65, 6.94, 5.0], [5.6, 11.11, 5.29], [10.55, 0.02, 9.9], [0.5, 2.76, 11.68]], "Ta": [[9.53, 2.55, 11.66], [4.84, 0.89, 1.05], [9.23, 10.61, 1.92], [6.7, 9.43, 3.55], [2.37, 2.24, 2.1], [6.61, 0.36, 3.0], [5.26, 7.98, 1.55], [2.19, 4.69, 0.46], [10.1, 6.69, 6.71], [1.0, 1.02, 9.08], [4.15, 9.14, 7.8], [9.31, 1.6, 2.66], [6.07, 4.55, 4.63], [3.18, 3.16, 5.1], [11.76, 11.42, 6.23], [2.94, 0.1, 6.47], [2.88, 1.62, 11.06], [6.6, 9.66, 9.32], [7.4, 7.51, 10.88], [6.59, 10.43, 0.35], [5.28, 5.62, 11.77], [4.32, 5.14, 2.64], [11.54, 3.27, 2.48], [0.03, 11.76, 3.12], [9.59, 9.67, 10.91], [1.56, 8.64, 6.58], [2.2, 9.37, 2.11], [1.18, 4.25, 9.53], [11.35, 9.03, 3.82], [0.97, 6.58, 2.32], [3.34, 6.28, 5.49], [7.42, 6.23, 2.39], [5.86, 11.7, 7.78], [3.2, 6.28, 8.62], [3.5, 0.28, 3.72], [8.27, 5.02, 11.33], [6.0, 4.93, 9.15], [0.78, 2.53, 6.98], [10.22, 1.81, 5.36], [4.01, 9.11, 4.85], [9.1, 11.0, 7.79], [8.94, 11.05, 4.63], [9.07, 4.17, 4.31], [10.25, 6.8, 9.88], [0.29, 4.46, 5.08], [11.25, 5.13, 0.24], [3.83, 10.06, 11.39], [7.71, 4.0, 6.77], [11.34, 0.49, 0.53], [6.9, 3.35, 1.79], [11.28, 9.24, 8.66], [5.93, 6.81, 7.02], [0.75, 7.68, 11.29], [5.46, 1.83, 5.85], [3.57, 2.48, 8.22], [10.13, 2.02, 8.33], [1.11, 10.56, 10.77], [7.85, 0.65, 9.83], [7.1, 9.2, 6.39], [10.34, 6.3, 3.46], [9.97, 7.43, 0.99], [6.09, 2.69, 10.89]]}}, "density": {"method": "The volume that VASP's r²SCAN gave after the learned potential's quench.", "known_error": "Against 31 measured amorphous metals it was 3% high on average, and its root-mean-square error in a change was 9%.", "g_per_cm3": 12.4}, "resistivity": {"method": "Calculated by the Kubo–Greenwood formula, in r²SCAN without spin, by our plane-wave PAW DFT code, at 500 eV on a shifted 3×3×3 mesh. The formula's delta function is broadened to a half-width of 0.1 eV at 1/e of its height. The conductivity is averaged over the axes. The structure is VASP's relaxed one, with no thermal motion, so the temperature enters only by the Fermi function. Spin–orbit coupling, localisation beyond the cell, and a real sample's impurities, voids and surfaces are left out.", "known_error": "It narrowly missed our bar on 93 measured amorphous metals with under 40% of Mn, Fe and Co. It was about 10% low on average, and the root-mean-square error of the logarithm was 26% (32% among films), against 53% for one constant. By a split made afterwards, the 71 that are based on transition metals give 21% against 28%, with 83% of clearly different pairs in the right order, where our bar is 85%. All ten that measure over 300 µΩ cm came out at 0.4 to 0.7 of that. Only one of the 93 held nitrogen, and none was a boride or phosphide of an early transition metal.", "cautions": ["Some of these results are doubtful; see the notes after them."], "at_300_k_microohm_cm": 201.0, "at_other_broadenings_microohm_cm": {"0.05 eV": 217.0, "0.2 eV": 196.0, "0.4 eV": 186.0}, "notes_on_the_results": {"cautions": ["In this cell, the program found no broadening at which the conductivity is level at 300 K.", "The ten checked alloys that were calculated at over 200 µΩ cm came out at 0.5 to 1.4 of their measured values, and mostly too low."]}}, "density_of_states": {"method": "Our sums over the same levels, in r²SCAN without spin, by our plane-wave PAW DFT code, each broadened by exp(−x²/s²) with s = 0.15 eV, and counting both spins.", "known_error": "It wasn't checked against measurements. A measured Sommerfeld coefficient is larger than the bare one, by the electrons' coupling to vibrations and spins.", "at_the_fermi_level_per_ev_and_atom": 0.45}, "run_times": ["r²SCAN ground state and Kubo–Greenwood sums in our DFT code (100 atoms): 171 s on 16 vCPUs (AMD EPYC)."]}